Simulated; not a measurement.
{"formula": "CaCdSn2Se4", "space_group": "P2/m", "property": "point defect", "of": {"defect": "F on Se's site", "site": ["Se", "2n", 0.2494, 0.5, 0.2411]}, "method": {"name": "r²SCAN+rVV10 supercell at one k-point, searched from several starting structures in PBEsol, corrected for its size, and set against HSE06's band edges", "program": "VASP 6.6.1, with our DFT code for the band edges and the permittivity, and pydefect 0.10.1 for the correction", "known_error": "Twenty donors' levels were 0.15 eV from measured ones on average, but the seven deeper than 0.1 eV were 0.4 off and the worst 1.4; formation energies were 0.5 eV off for Schottky and Frenkel pairs, nearly all in halides, and a like calculation of neutral oxygen vacancies was 0.8 eV off; those tests had no host whose gap r²SCAN closes."}, "notes": ["The values leave out spin–orbit coupling."], "caution": "Some of these results are doubtful; see the notes after them.", "values": {"host_band_gap_eV": 0.27, "stable_charges": [1, 0], "transition_levels": [{"charges": "+1/0", "above_valence_band_eV": 0.27, "below_conduction_band_eV": 0.0, "kind": "shallow donor"}], "formation_energy_with_fermi_level_at_valence_band_top_eV": {"+1": 0.58, "0": 0.85, "-1": 1.72}, "formation_energy_with_fermi_level_in_mid_gap_eV": 0.71, "growth_for_these_energies": {"favours_the_defect": "most", "chemical_potentials_from_elements_at_0_K_eV": {"F": -4.58, "Se": -0.96}, "in_equilibrium_with": ["the phases into which the crystal would decompose, in its place", "elemental Sn", "solid CaSe from the Materials Project", "solid SnSe from the Materials Project", "solid CaF₂ from the Materials Project"]}}, "structure": {"cell": {"a": 7.232, "b": 4.174, "c": 7.271, "beta": 109.65}, "sites": [["Ca", "1a", 0, 0, 0], ["Cd", "1e", 0.5, 0.5, 0], ["Sn", "1f", 0, 0.5, 0.5], ["Sn", "1g", 0.5, 0, 0.5], ["Se", "2m", 0.2599, 0, 0.764], ["Se", "2n", 0.2494, 0.5, 0.2411]], "relaxed_in": "r²SCAN+rVV10", "starting_structure": "a calculated one from the Alexandria database"}, "ground_state": {"method": "r²SCAN+rVV10", "program": "our DFT code", "energy_above_hull_meV_per_atom": 81, "magnetic_order": "none"}, "notes_on_the_results": {"notes": ["Charges from +1 to −3 were calculated, in a supercell of 48 atoms whose images lie 11.0 Å apart. There, at one mean-value k-point, away from Γ, VASP relaxed 21 defect structures with PBEsol, and then, with r²SCAN+rVV10, the best at each charge that the defect held. A relaxation stops, often at its first step in the second functional, once it is predicted to gain under 4 meV more in the first or 8 meV in the second, and that gain is counted. One that runs out of steps may have up to 50 meV left. The size correction (after Kumagai and Oba) uses a static permittivity of 91 to 124 by axis, from our DFT code's perturbation theory with r²SCAN. That functional gives this crystal next to no gap, so the permittivity is a rough one, from a coarse k-mesh that avoids the points of high symmetry, and with the response to a field in HSE06. Of two sites it is on the one that is lowest at a charge of +1, by 0.62 eV in PBEsol. Its other charges were started only there, and on another site its levels may differ.", "Aligned by the mean electrostatic potential, HSE06's valence-band top lies 0.16 eV below r²SCAN+rVV10's, and its conduction-band bottom 0.14 eV above r²SCAN+rVV10's, whose bands overlap by 0.02 eV with the supercell's settings. Since its bands meet or nearly do, r²SCAN+rVV10's edges needn't be the same states as HSE06's, so whatever rests on them is rough. Unless it is said below, a deep level stays put while those edges move, so its depth changes by that edge's shift.", "The level (+1/0) is shallow: no deeper state of its electron was found by a search that began in PBEsol, and a hydrogen-like model with a calculated band mass of 0.19 free-electron masses binds it by under 0.01 eV. No negative state was found to be stable in the gap (though the crossing (+1/−1) lies only 0.30 eV inside the conduction band).", "At a charge of +1, it has 2 Ca at 2.20 Å and 1 Sn at 2.97 Å, where Se had 1 Cd at 2.91 Å, 2 Ca at 2.92 Å and 3 Sn at 2.98 to 3.01 Å (of which 1 Cd is now 3.45 Å away and 2 Sn are now 3.58 to 3.68 Å away), and lies 0.9 Å off the site.", "At a charge of −1 it or the atoms near it can rearrange, but the best such structure that was found misses being stable by 0.60 eV where it comes nearest: it has 2 Ca at 2.19 Å, 1 Cd at 2.70 Å and 1 Sn at 2.92 Å, where Se had 1 Cd at 2.91 Å, 2 Ca at 2.92 Å and 3 Sn at 2.98 to 3.01 Å (of which 2 Sn are now 3.78 to 3.83 Å away), and lies 1.2 Å off the site, and one Cd atom has moved 1.1 Å towards the defect's site.", "These energies put the crystal 81 meV per atom above its competing phases of other formulas, so it is taken as level with them, which narrows the chemical potentials' range or fixes them.", "With the Fermi level at the valence-band top, the formation energy is 2.94 eV at a charge of −2 and 3.28 eV at −3. By these runs those charges are never stable, and in a larger cell the defect may not keep them.", "F₂ is taken as no richer than at 1000 K and 1 bar, and all else is at 0 K. No growth is in equilibrium with so unstable a crystal. Its own atoms' chemical potentials are on average 0.08 eV higher than those that are used, and one element's may be many times that, which would shift the formation energies, but not the levels.", "With so narrow a gap in r²SCAN the bands are far from parabolic, so the band mass is rough, and so is a shallow level's depth. Only the nearest neighbours are listed, so longer bonds may be left out.", "The remaining notes are on the crystal's structure and ground state.", "The ground state's bands, in r²SCAN+rVV10, touch or overlap only slightly, and that functional can close a real gap."]}, "run_times": {"this_property": ["Our DFT code, r²SCAN single point, 2 runs (8 atoms): 12 s (48 k-points) and 30 s (200 k-points) on 4 vCPUs (Intel Xeon).", "Our DFT code, r²SCAN single point with band energies, 2 runs (8 atoms, 120 k-points): 12 s (bands at 193 k-points) and 49 s (bands at 951 k-points) on 16 vCPUs.", "Our DFT code, r²SCAN single point with band energies, 2 runs (8 atoms): 22 s (120 k-points, bands at 10 k-points) and 24 s (96 k-points, bands at 4 k-points) on 4 vCPUs (Intel Xeon).", "Our DFT code, HSE06 single point with band energies, 2 runs (8 atoms, 80 k-points): 1.9 min (bands at 2 k-points) and 3.8 min (bands at 5 k-points) on 16 vCPUs.", "Our DFT code, r²SCAN DFPT permittivity and Born charges with their ground state (8 atoms, 48 k-points): 2.9 min on 16 vCPUs (Intel Xeon).", "Our DFT code, HSE06 DFPT permittivity and Born charges with their ground state (8 atoms, 48 k-points): 14 min on 32 vCPUs (Intel Xeon).", "Our DFT code, r²SCAN DFPT Γ-point phonons with their ground state (8 atoms, 48 k-points): 8.3 min on 16 vCPUs (Intel Xeon).", "pydefect, finite-size charge corrections, 21 runs: 1 to 4 s each on 4 vCPUs (AMD EPYC), summing to 56 s.", "Its runs, timed or not, include those on the perfect crystal, and any on an element, but not those behind its hull of competing phases."]}}